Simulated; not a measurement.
{"film": "amorphous InGaZnO₄ of low density (5.53 g/cm³)", "defect": "one H in an oxygen vacancy", "method": "Plane-wave PAW DFT in VASP 6.6.1, with the potentials In_d, Ga_d_GW, Zn, O and H, at 450 eV, in a periodic amorphous cell of about 72 metal atoms, made self-consistent at the one k-point (¼, ¼, ¼). Each run begins with a rough one in PBEsol, which in a charged cell gives a BRMIX warning, as it starts from neutral atoms. Every run is a single point at a structure that r²SCAN relaxed in our DFT code, in a cell that a learned potential had quenched. A defect's structure is a minimum from a search about one site. It needn't be the lowest there, nor its charge the stable one. The cell has one defect for about 100 O, and a uniform background cancels any charge. Its O are matched to the perfect film's by the least movement, which also names any vacant site, and a distance from the defect is from the nearest of that site and its H. r²SCAN and LAK are meta-GGAs, and HSE06 is a screened hybrid. A shift is a core electron's binding energy, as XPS sees it, less its element's mean in the perfect cell. An initial-state shift has no hole, and is that of the depth of r²SCAN's 1s level, for the metals too. A shift with the hole comes from the cost in total energy of taking an electron from one atom's O 1s, In 3d, Ga 2p or Zn 2p shell and out of the cell, while the valence electrons relax, without spin, and the atoms and the other core electrons are held. That cost less the 1s level's depth is set against its mean over eight O, or two atoms of that metal, drawn at random from the perfect cell, and the difference is added to the initial-state shift. A defect's cell is aligned with the perfect one on the levels of the half of the atoms that lie furthest from the defect. The atoms described are any hydroxyl's O, the nearest metal to any H on metal and, where electrons are trapped, the nearby metal or pair of metals whose spheres gain most s electrons in r²SCAN. Beside an H, those must also match the metals that hold the electrons in our DFT code. If that leaves no O or no metal, the most changed one is added, which is that within 4 Å whose 1s level the defect moves most, up or down. In, Ga and Zn count as bonded to O within 2.65, 2.35 and 2.5 Å, and to H within 2.45, 2.2 and 2.25, and H to O within 1.3.", "film's_making": "The film is modelled by 8 cubic, periodic and stoichiometric cells of 168 atoms, with no surface and no hydrogen of their own. A learned potential cooled each from a melt, at 10 K/ps from 1,900 to 700 K, in a swollen box that it then released, which left it less dense, with wider voids. r²SCAN relaxed the cells to zero pressure, though a cube keeps a shear stress of about 1 GPa, and aged them: it put a vacancy (neutral, and +2) or a proton at each O, or a hydride beside each metal atom, relaxed, undid that and relaxed again, and kept any form that was over 0.04 eV lower with no O–O or metal–metal bond. A wider search can still find lower ones. A sputtered or ALD film isn't made so, and its structure may differ.", "known_errors": "An initial-state shift can have the wrong sign beside a defect: in our first 450 or so defects, r²SCAN's hole added 0.4 to 1.0 eV at a hydroxyl, and took 0.3 to 1.0 eV from a metal with trapped electrons, 0.2 ± 0.1 from a hydride's metal and 0.1 ± 0.2 from an O beside a vacancy. Beside a charged defect that was alone, with no free carriers, the shifts would be roughly 0.2 eV higher for each positive charge and lower for each negative one, which can be 100% of them, and that isn't added. The few drawn atoms leave the zero of the shifts with a hole unsure by about 0.04 eV, or 8% of a shift of 0.5 eV. In five defects' cells, a cutoff of 600 eV or four k-points moved r²SCAN's shifts by at most 0.01 eV, or 2% of their mean size. Between gases, such shifts were within about 5% of those of PySCF with all electrons, though each metal had only two or three gases. No larger cell was tried, and no second code has repeated a film.", "lab_check": "Against hydroxyls' measured O 1s shifts in eight crystalline hydroxides and oxyhydroxides, r²SCAN's were 14% (0.16 eV) off on average, mostly too small, which passes our bar of 25%. LAK's and HSE06's were 12% off. In amorphous InGaZnO₄, ZnGa₂O₄ and ZnAl₂O₄, seven separations of O 1s from a metal's line, less the same in that metal's own oxide, were 92% (0.23 eV) off in r²SCAN, which misses that bar, though the sources themselves scatter by 0.1 to 0.3 eV. The shifts of metal–metal bonds in GaSe and InSe had the right sign and were 33% too small, but are too few for a test. No shift at a vacancy or a hydride was checked.", "series": "XPS shifts: single H atoms in oxygen vacancies in amorphous InGaZnO₄ of low density (5.53 g/cm³)", "cell": {"name": "cell 7, site 147", "atoms_with_no_defect": "In24 Ga24 Zn24 O96", "side_Å": 13.14, "film's_density_g/cm³": 5.53}, "charge": "−1", "hydrogen_is": "H on metal", "metals_about_the_vacant_site_in_the_perfect_film": "GaZn2", "atoms_within_4_Å_of_the_defect_or_described_below,_by_their_numbers_in_this_cell,_xyz_in_Å": "the vacant site: 0.44 0.40 -0.18; H 167: 0.00 0.00 0.00; Ga 24: -0.73 1.05 0.95; Zn 68: -0.77 -0.26 -1.75; Zn 64: 2.99 0.67 0.01; O 121: 0.48 2.22 1.65; O 94: 2.27 2.18 -0.71; O 100: -1.59 0.17 2.26; O 72: -2.49 -0.99 -0.85; O 114: 0.78 -1.47 2.32; In 10: -0.06 2.21 -2.36; O 112: 0.15 -2.91 -0.10; O 125: -2.16 2.04 0.07; Ga 39: 1.27 3.29 0.37; O 159: 3.38 -1.04 -0.74; O 79: -0.04 3.72 -0.80; O 123: -0.34 -1.76 -2.94; Ga 44: 1.21 -3.00 1.34; In 14: -2.16 -2.77 0.29; O 118: 3.48 0.03 1.78; Ga 27: 2.20 -0.58 3.00; In 1: -3.82 0.79 -0.35; O 89: 1.11 0.64 -4.06", "about_this_form": ["This form is a minimum in r²SCAN, but not in HSE06. Relaxing it in HSE06 in our DFT code led to another structure, with a move of 0.6 Å. All values here, HSE06's included, are at r²SCAN's structure.", "A wider search in r²SCAN has since found a lower form at this site and charge.", "In r²SCAN this form's highest filled level lies over the conduction edge or within 0.3 eV of it, so in a larger cell the band may take its electrons.", "Its H is bonded as at charge +1, and metals nearby trap the two further electrons. Except in Ga-rich films with no In, such forms nearly always lie over their site's form at +1 in HSE06, even with the Fermi level at the conduction edge.", "The film doesn't go back once this defect is undone, so its changes include a lasting rearrangement."], "atoms": [{"line": "O 1s of atom 118", "is": "the most changed O within 4 Å", "neighbours_(and_how_many_O_each_metal_has)": "Ga at 1.87 Å (4 O), Zn at 1.95 Å (3 O), Zn at 2.05 Å (4 O), In at 2.38 Å (6 O)", "from_the_defect_Å": 3.64, "in_the_perfect_film": "Ga at 1.86 Å (4 O), Zn at 2.02 Å (4 O), Zn at 2.07 Å (4 O), In at 2.34 Å (5 O)", "moved_from_there_Å": 0.15, "initial-state_shift_in_r²SCAN_eV": 0.4, "of_which_the_change_from_the_perfect_film_eV": 0.39, "shift_with_the_hole_eV": {"r²SCAN": 0.43, "LAK": 0.44, "HSE06": 0.42}}, {"line": "Ga 2p of atom 24", "is": "the nearest metal to an H on metal", "neighbours": "O at 1.80, 1.82 and 1.95 Å; H at 1.59 Å; nearest metal Zn at 3.00 Å", "from_the_defect_Å": 1.59, "in_the_perfect_film": "O at 1.80, 1.82, 1.84 and 1.93 Å; nearest metal Ga at 2.98 Å", "moved_from_there_Å": 0.14, "initial-state_shift_in_r²SCAN_eV": 0.14, "of_which_the_change_from_the_perfect_film_eV": 0.28, "shift_with_the_hole_eV": {"r²SCAN": -0.14, "LAK": -0.14, "HSE06": -0.16}}, {"line": "In 3d of atom 10", "is": "a metal with a share of the trapped electrons", "neighbours": "O at 2.14, 2.18, 2.18 and 2.59 Å; nearest metal Zn at 2.64 Å", "from_the_defect_Å": 2.88, "in_the_perfect_film": "O at 2.07, 2.08, 2.08, 2.16 and 2.18 Å; nearest metal Ga at 2.94 Å", "moved_from_there_Å": 2.14, "s_electrons_gained_in_r²SCAN": 0.17, "initial-state_shift_in_r²SCAN_eV": -0.06, "of_which_the_change_from_the_perfect_film_eV": 0.03, "shift_with_the_hole_eV": {"r²SCAN": -0.69, "LAK": -0.7, "HSE06": -0.79}}, {"line": "Zn 2p of atom 68", "is": "a metal with a share of the trapped electrons", "neighbours": "O at 1.97 and 2.07 Å; H at 1.93 Å; nearest metal In at 2.64 Å", "from_the_defect_Å": 1.93, "in_the_perfect_film": "O at 1.87, 1.92, 2.09 and 2.15 Å; nearest metal In at 3.03 Å", "moved_from_there_Å": 0.99, "s_electrons_gained_in_r²SCAN": 0.08, "initial-state_shift_in_r²SCAN_eV": 1.03, "of_which_the_change_from_the_perfect_film_eV": 0.76, "shift_with_the_hole_eV": {"r²SCAN": 0.16, "LAK": 0.11, "HSE06": 0.11}}], "other_atoms_within_4_Å": {"columns": "the atom (and its neighbours), its distance from the defect in Å, its initial-state shift in r²SCAN, and the change in that from the perfect film, in eV", "rows": ["Zn 64 (3 O, was 4 O) 2.57 0.78 1.05", "O 121 (Ga2Zn) 2.57 -0.21 -0.20", "O 94 (GaZn2, was InGaZn2) 2.61 0.12 0.14", "O 100 (InGa2) 2.77 -0.19 -0.06", "O 72 (In2Zn2) 2.81 0.54 0.02", "O 114 (InGa2) 2.86 0.17 0.25", "O 112 (In2Ga, was In2GaZn) 2.91 -0.10 -0.33", "O 125 (InGa2) 2.97 0.47 0.00", "Ga 39 (4 O) 3.05 -0.16 -0.03", "O 159 (GaZn2) 3.32 0.26 0.27", "O 79 (InGa2) 3.42 -0.04 -0.35", "O 123 (In3Zn) 3.44 -0.04 0.05", "Ga 44 (4 O) 3.51 0.19 -0.03", "In 14 (5 O) 3.53 0.19 -0.07", "Ga 27 (4 O) 3.76 -0.24 0.27", "In 1 (5 O) 3.92 0.38 0.05", "O 89 (In2GaZn, was InGaZn) 3.95 -0.42 0.12"]}, "initial-state_shifts_in_r²SCAN_of_the_cell's_95_O": {"mean_change_from_the_perfect_film_of_the_12_within_4_Å_eV": 0.03, "greatest_eV": {"here": 0.67, "at_the_same_sites_in_the_perfect_film": 0.65}, "number_over_+0.8_eV": {"here": 0, "at_the_same_sites_in_the_perfect_film": 0}}, "rough_addition_to_the_shifts_beside_the_defect_if_it_were_alone,_with_no_background_or_free_carriers,_as_a_point_charge_in_the_film's_calculated_static_permittivity_eV": -0.23, "mean_seconds_for_one_hole_on_16_vCPUs,_with_the_last_two_starting_from_r²SCAN's_orbitals": {"the start in PBEsol": 270, "r²SCAN": 393, "LAK": 526, "HSE06": 2658}, "run_times": ["r²SCAN ground state, with core levels and field gradients, in VASP, 2 runs (168 atoms): 681 to 779 s each on 16 vCPUs (Intel Xeon).", "single points with a core hole in r²SCAN, then LAK, then HSE06, in VASP, 4 runs (168 atoms): 3,662 to 4,148 s each on 16 vCPUs (AMD EPYC, Intel Xeon).", "LAK ground state, with core levels and field gradients, in VASP (168 atoms): 783 s on 16 vCPUs (Intel Xeon).", "HSE06 ground state, with core levels and field gradients, in VASP (168 atoms): 3,195 s on 16 vCPUs (AMD EPYC)."]}